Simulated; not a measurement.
{"film": "amorphous In–Ga–Zn oxide (In:Ga:Zn = 4:1:1)", "defect": "one added H", "method": "Plane-wave PAW DFT in VASP 6.6.1, with the potentials In_d, Ga_d_GW, Zn, O and H, at 450 eV, in a periodic amorphous cell of about 72 metal atoms, made self-consistent at the one k-point (¼, ¼, ¼). Each run begins with a rough one in PBEsol, which in a charged cell gives a BRMIX warning, as it starts from neutral atoms. Every run is a single point at a structure that r²SCAN relaxed in our DFT code, in a cell that a learned potential had quenched. A defect's structure is a minimum from a search about one site. It needn't be the lowest there, nor its charge the stable one. The cell has one defect for about 100 O, and a uniform background cancels any charge. Its O are matched to the perfect film's by the least movement, which also names any vacant site, and a distance from the defect is from the nearest of that site and its H. r²SCAN and LAK are meta-GGAs, and HSE06 is a screened hybrid. A shift is a core electron's binding energy, as XPS sees it, less its element's mean in the perfect cell. An initial-state shift has no hole, and is that of the depth of r²SCAN's 1s level, for the metals too. A shift with the hole comes from the cost in total energy of taking an electron from one atom's O 1s, In 3d, Ga 2p or Zn 2p shell and out of the cell, while the valence electrons relax, without spin, and the atoms and the other core electrons are held. That cost less the 1s level's depth is set against its mean over eight O, or two atoms of that metal, drawn at random from the perfect cell, and the difference is added to the initial-state shift. A defect's cell is aligned with the perfect one on the levels of the half of the atoms that lie furthest from the defect. The atoms described are any hydroxyl's O, the nearest metal to any H on metal and, where electrons are trapped, the nearby metal or pair of metals whose spheres gain most s electrons in r²SCAN. Beside an H, those must also match the metals that hold the electrons in our DFT code. If that leaves no O or no metal, the most changed one is added, which is that within 4 Å whose 1s level the defect moves most, up or down. In, Ga and Zn count as bonded to O within 2.65, 2.35 and 2.5 Å, and to H within 2.45, 2.2 and 2.25, and H to O within 1.3.", "film's_making": "The film is modelled by 7 cubic, periodic and stoichiometric cells of 174 atoms, with no surface and no hydrogen of their own. A learned potential cooled each from a melt, at 10 K/ps from 1,900 to 700 K, at no pressure. 1 more of this film's cells was dropped for beginning to crystallise. r²SCAN relaxed the cells to zero pressure, though a cube keeps a shear stress of about 1 GPa, and aged them: it put a vacancy (neutral, and +2) or a proton at each O, or a hydride beside each metal atom, relaxed, undid that and relaxed again, and kept any form that was over 0.04 eV lower with no O–O or metal–metal bond. A wider search can still find lower ones. A sputtered or ALD film isn't made so, and its structure may differ.", "known_errors": "An initial-state shift can have the wrong sign beside a defect: in our first 450 or so defects, r²SCAN's hole added 0.4 to 1.0 eV at a hydroxyl, and took 0.3 to 1.0 eV from a metal with trapped electrons, 0.2 ± 0.1 from a hydride's metal and 0.1 ± 0.2 from an O beside a vacancy. Beside a charged defect that was alone, with no free carriers, the shifts would be roughly 0.2 eV higher for each positive charge and lower for each negative one, which can be 100% of them, and that isn't added. The few drawn atoms leave the zero of the shifts with a hole unsure by about 0.04 eV, or 8% of a shift of 0.5 eV. In five defects' cells, a cutoff of 600 eV or four k-points moved r²SCAN's shifts by at most 0.01 eV, or 2% of their mean size. Between gases, such shifts were within about 5% of those of PySCF with all electrons, though each metal had only two or three gases. No larger cell was tried, and no second code has repeated a film.", "lab_check": "Against hydroxyls' measured O 1s shifts in eight crystalline hydroxides and oxyhydroxides, r²SCAN's were 14% (0.16 eV) off on average, mostly too small, which passes our bar of 25%. LAK's and HSE06's were 12% off. In amorphous InGaZnO₄, ZnGa₂O₄ and ZnAl₂O₄, seven separations of O 1s from a metal's line, less the same in that metal's own oxide, were 92% (0.23 eV) off in r²SCAN, which misses that bar, though the sources themselves scatter by 0.1 to 0.3 eV. The shifts of metal–metal bonds in GaSe and InSe had the right sign and were 33% too small, but are too few for a test. No shift at a vacancy or a hydride was checked.", "series": "XPS shifts: added H atoms in amorphous In–Ga–Zn oxide (In:Ga:Zn = 4:1:1)", "cell": {"name": "cell 6, site 173", "atoms_with_no_defect": "In48 Ga12 Zn12 O102", "side_Å": 13.17, "film's_density_g/cm³": 6.37}, "charge": "−1", "hydrogen_is": "H on metal", "atoms_within_4_Å_of_the_defect_or_described_below,_by_their_numbers_in_this_cell,_xyz_in_Å": "H 174: 0.00 0.00 0.00; Ga 58: 1.21 0.45 -0.95; Zn 70: -0.41 -1.07 1.44; O 114: -1.09 -0.28 -2.18; In 42: -2.24 0.73 -0.78; O 173: -2.04 -1.41 0.04; O 152: 0.15 0.51 2.46; O 163: 1.41 2.10 -0.07; Zn 62: 0.05 2.18 1.52; O 130: 2.12 -1.12 -1.21; O 129: -1.78 2.15 0.61; O 104: 0.60 -2.74 1.22; Ga 51: -1.72 -1.98 -1.73; O 120: 1.24 1.27 -2.67; O 127: 2.84 -0.85 1.72; In 35: 2.42 -2.42 0.38; O 79: -0.32 -3.07 -2.12; O 166: -1.77 -1.74 2.85; Zn 66: 1.28 3.15 -1.84; In 37: -0.11 0.27 -3.95; In 45: 1.94 0.07 3.47", "about_this_form": ["This form came from a search for H on metal, which usually isn't the lowest at this charge: in r²SCAN a hydroxyl beside a metal–metal bond is often lower.", "The film doesn't go back once this defect is undone, so its changes include a lasting rearrangement."], "atoms": [{"line": "O 1s of atom 120", "is": "the most changed O within 4 Å", "neighbours_(and_how_many_O_each_metal_has)": "Ga at 1.91 Å (3 O), Zn at 2.06 Å (4 O), In at 2.11 Å (5 O), In at 2.34 Å (6 O)", "from_the_defect_Å": 3.21, "in_the_perfect_film": "Zn at 2.00 Å (4 O), Ga at 2.03 Å (5 O), In at 2.08 Å (5 O), In at 2.24 Å (6 O)", "moved_from_there_Å": 0.2, "initial-state_shift_in_r²SCAN_eV": 0.31, "of_which_the_change_from_the_perfect_film_eV": 0.33, "shift_with_the_hole_eV": {"r²SCAN": 0.35, "LAK": 0.35, "HSE06": 0.36}}, {"line": "Ga 2p of atom 58", "is": "the nearest metal to an H on metal", "neighbours": "O at 1.83, 1.89 and 1.91 Å; H at 1.60 Å; nearest metal Zn at 2.84 Å", "from_the_defect_Å": 1.6, "in_the_perfect_film": "O at 1.84, 1.90, 2.01, 2.03 and 2.03 Å; nearest metal Zn at 2.81 Å", "moved_from_there_Å": 1.31, "initial-state_shift_in_r²SCAN_eV": 0.19, "of_which_the_change_from_the_perfect_film_eV": 0.08, "shift_with_the_hole_eV": {"r²SCAN": -0.03, "LAK": -0.04, "HSE06": -0.03}}], "other_atoms_within_4_Å": {"columns": "the atom (and its neighbours), its distance from the defect in Å, its initial-state shift in r²SCAN, and the change in that from the perfect film, in eV", "rows": ["Zn 70 (4 O and 1 H, was 4 O) 1.84 -0.07 0.13", "O 114 (In2Ga) 2.45 -0.12 0.04", "In 42 (5 O) 2.48 0.45 0.09", "O 173 (In2GaZn) 2.48 0.20 -0.10", "O 152 (InZn2) 2.51 -0.88 -0.14", "O 163 (InGaZn2) 2.53 -0.14 -0.06", "Zn 62 (4 O) 2.66 -0.21 0.10", "O 130 (In2Ga) 2.68 -0.02 0.25", "O 129 (InGaZn) 2.86 0.29 0.00", "O 104 (InZn2) 3.06 -0.52 0.12", "Ga 51 (4 O) 3.14 0.09 0.05", "O 127 (In3) 3.42 -0.68 0.13", "In 35 (5 O) 3.45 -0.37 0.04", "O 79 (InGa2) 3.75 0.31 0.06", "O 166 (InGaZn2) 3.78 0.31 0.04", "Zn 66 (4 O) 3.86 0.04 0.05", "In 37 (5 O) 3.96 0.14 0.06", "In 45 (6 O) 3.98 -0.62 -0.03"]}, "initial-state_shifts_in_r²SCAN_of_the_cell's_102_O": {"mean_change_from_the_perfect_film_of_the_11_within_4_Å_eV": 0.06, "greatest_eV": {"here": 0.63, "at_the_same_sites_in_the_perfect_film": 0.69}, "number_over_+0.8_eV": {"here": 0, "at_the_same_sites_in_the_perfect_film": 0}}, "rough_addition_to_the_shifts_beside_the_defect_if_it_were_alone,_with_no_background_or_free_carriers,_as_a_point_charge_in_the_film's_calculated_static_permittivity_eV": -0.18, "mean_seconds_for_one_hole_on_16_vCPUs,_with_the_last_two_starting_from_r²SCAN's_orbitals": {"the start in PBEsol": 318, "r²SCAN": 488, "LAK": 664, "HSE06": 3273}, "run_times": ["r²SCAN ground state, with core levels and field gradients, in VASP, 2 runs (174 to 175 atoms): 996 to 1,341 s each on 16 vCPUs (AMD EPYC, Intel Xeon).", "single points with a core hole in r²SCAN, then LAK, then HSE06, in VASP, 2 runs (175 atoms): 3,922 to 5,566 s each on 16 vCPUs (AMD EPYC).", "LAK ground state, with core levels and field gradients, in VASP (175 atoms): 882 s on 16 vCPUs (AMD EPYC).", "HSE06 ground state, with core levels and field gradients, in VASP (175 atoms): 2,223 s on 16 vCPUs (Intel Xeon)."]}